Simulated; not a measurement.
{"formula": "Tl2Zr3OF12", "space_group": "R-3m", "property": "band gap under pressure", "method": {"name": "r²SCAN, from cells of slightly less and more volume with the shape and atoms relaxed, at 0 K", "program": "dft", "known_error": "In our tests of r²SCAN on nine mostly stiff crystals without moments, the gap's dE/d ln V was on average 1.0 eV from the measured one and its dE/dP 7 meV per GPa, though a soft crystal's error per GPa can be many times that."}, "notes": ["The slopes leave out spin–orbit coupling, which can change them.", "The remaining notes are on the crystal's structure and ground state.", "The gap of a halide in r²SCAN is typically 25 to 35% too narrow, by our tests."], "values": {"gap_slope_with_pressure_meV_per_GPa": -18.6, "gap_slope_with_log_volume_eV": 1.15, "least_direct_gap_slope_with_log_volume_eV": 1.32, "hydrostatic_bulk_modulus_GPa": 61.8}, "structure": {"cell": {"a": 7.742, "c": 29.855}, "sites": [["Tl", "3a", 0, 0, 0], ["Tl", "3b", 0, 0, 0.5], ["Tl", "6c", 0, 0, 0.1387], ["Zr", "18h", 0.1511, 0.8489, 0.2729], ["O", "6c", 0, 0, 0.2878], ["F", "18f", 0.3517, 0, 0], ["F", "18h", 0.1118, 0.8882, 0.5947], ["F", "18h", 0.1435, 0.8565, 0.2062], ["F", "18h", 0.1645, 0.8355, 0.9254]], "relaxed_in": "r²SCAN", "starting_structure": "a measured one from the Crystallography Open Database"}, "ground_state": {"method": "r²SCAN", "program": "dft", "energy_above_hull_meV_per_atom": 0, "band_gap_eV": 4.8, "band_gap_with_spin_orbit_eV": 4.74, "magnetic_order": "none"}, "notes_on_the_results": {"notes": ["With 2% less and more volume (steps of 0.02 in ln V), and the shape and atoms relaxed, the pressure changes by +1.31 and −1.16 GPa, which is a bulk modulus of 61.8 GPa. Each 1% of volume changes a by 0.19% and c by 0.63%.", "The r²SCAN gap changes by −24 meV when squeezed and by +22 meV when stretched, so dE/d ln V is 1.15 eV and dE/dP is −18.6 meV per GPa.", "The least direct gap changes by −26 meV when squeezed and by +27 meV when stretched, so its dE/d ln V is 1.32 eV and its dE/dP is −21.3 meV per GPa."]}, "run_times": {"this_property": ["r²SCAN relaxation in a fixed cell, 5 runs (36 atoms, 108 k-points): from 12 s (1 step) to 36 s (6 steps) on 16 vCPUs (AMD EPYC), summing to 2.1 min.", "r²SCAN single point with band energies, 3 runs (36 atoms, 25 k-points): from 8 s (bands at 29 k-points) to 13 s (bands at 28 k-points) on 16 vCPUs (AMD EPYC), summing to 33 s.", "Together these used 42 vCPU-minutes."]}}